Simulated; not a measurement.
{"formula": "C10H12F8", "space_group": "P2_1/c", "property": "Bader charges", "method": {"name": "r²SCAN+rVV10, with Bader's analysis of the density", "program": "our DFT code", "known_error": "In our tests on over 100 crystals, our DFT code's and VASP's mean charges of an element differed by 0.01 e in the median, and by about 0.3 e at most, in perchlorates, where our DFT code's match a calculation with all the electrons."}, "notes": ["Sites are numbered by element in the order of the structure's list, and are given only where an element's atoms differ by 0.05 e or more.", "A Bader charge is not an oxidation state: in a salt it's usually smaller, and in an alloy it also counts how the atoms share the space.", "Our own script averages the atoms' charges, and gives any maximum of the density on a bond between two like atoms of a non-metal or metalloid to those atoms.", "The remaining notes are on the crystal's structure and ground state.", "In a crystal of molecules, the gap in r²SCAN+rVV10 was typically 35 to 45% narrower than by G₀W₀ in our tests."], "structure": {"cell": {"a": 6.604, "b": 10.514, "c": 8.762, "beta": 123.44}, "sites": [["C", "4e", 0.0298, 0.1034, 0.2248], ["C", "4e", 0.2943, 0.0901, 0.3822], ["C", "4e", 0.3039, 0.008, 0.5319], ["C", "4e", 0.3927, 0.2221, 0.4607], ["C", "4e", 0.4378, 0.026, 0.3128], ["H", "4e", 0.1997, 0.579, 0.9689], ["H", "4e", 0.2164, 0.0581, 0.5897], ["H", "4e", 0.2635, 0.2241, 0.9757], ["H", "4e", 0.3404, 0.5588, 0.7351], ["H", "4e", 0.4365, 0.7149, 0.9069], ["H", "4e", 0.4471, 0.0888, 0.2178], ["F", "4e", 0.0009, 0.178, 0.0888], ["F", "4e", 0.0744, 0.0094, 0.8515], ["F", "4e", 0.106, 0.6562, 0.2195], ["F", "4e", 0.4388, 0.2077, 0.8472]], "relaxed_in": "r²SCAN+rVV10", "starting_structure": "a measured one from the Crystallography Open Database"}, "values": {"mean_charges_e": {"C": 0.48, "H": 0.05, "F": -0.68}, "charges_of_unlike_sites_e": {"C1": 1.8, "C2": 0.07, "C3": 0.01, "C4": 0.52, "C5": 0.02}, "mean_basin_volumes_Å3": {"C": 6.3, "H": 5.8, "F": 14.7}}, "ground_state": {"method": "r²SCAN+rVV10", "program": "our DFT code", "energy_above_hull_meV_per_atom": 176, "magnetic_order": "none"}, "notes_on_the_results": {"notes": ["The remaining notes are on the crystal's structure and ground state.", "Its volume ends 10% smaller than in the measured structure from which it began. The calculation leaves out thermal and zero-point expansion."]}, "run_times": {"this_property": ["Our DFT code, r²SCAN+rVV10 single point with Bader charges (60 atoms, 90 k-points): 19 s on 16 vCPUs (AMD EPYC)."]}}